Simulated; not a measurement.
{"formula": "C14H23NOSi", "space_group": "P-1", "property": "refractive index and optical absorption", "method": {"name": "r²SCAN+rVV10 by independent particles, moved to HSE06's gap, without excitons, local fields, phonons or spin–orbit coupling", "program": "dft", "known_error": "In our tests on three crystals of molecules or rare-gas atoms the refractive index was 6 to 9% too high, partly because their relaxed cells are denser than the measured ones."}, "notes": ["The onsets rest on HSE06's gap, which is too narrow in such crystals, and leave out excitons, which lower a real edge and so take back much of that error, or reverse it. In our two tests, that gap lay 0.3 and 0.4 eV above the measured edge of absorption.", "Coordinates of k are in the reciprocal axes of the conventional cell.", "The remaining notes are on the crystal's structure and ground state.", "In a crystal of molecules, the gap in r²SCAN+rVV10 was typically 35 to 45% narrower than by G₀W₀ in our tests."], "structure": {"cell": {"a": 6.55, "b": 9.323, "c": 12.055, "alpha": 107.31, "beta": 102.81, "gamma": 98.02}, "sites": [["N", "2i", 0.1533, 0.2709, 0.0158], ["H", "2i", -0.0052, 0.3626, 0.4956], ["H", "2i", 0.0172, 0.155, 0.3271], ["H", "2i", 0.0606, 0.8747, 0.4504], ["H", "2i", 0.0814, 0.9413, 0.8315], ["H", "2i", 0.134, 0.5388, 0.1579], ["H", "2i", 0.1323, 0.4697, 0.3417], ["H", "2i", 0.1239, 0.2256, 0.2254], ["H", "2i", 0.1703, 0.6588, 0.8501], ["H", "2i", 0.2053, 0.1741, 0.5425], ["H", "2i", 0.201, 0.1067, 0.7267], ["H", "2i", 0.259, 0.6651, 0.3823], ["H", "2i", 0.2395, 0.9253, 0.0278], ["H", "2i", 0.2465, 0.6013, 0.6467], ["H", "2i", 0.2587, 0.5556, 0.9449], ["H", "2i", 0.3871, 0.4569, 0.5974], ["H", "2i", 0.3613, 0.9525, 0.6168], ["H", "2i", 0.4471, 0.09, 0.1085], ["H", "2i", 0.4356, 0.7754, 0.6067], ["H", "2i", 0.461, 0.1082, 0.4687], ["H", "2i", 0.4584, 0.3448, 0.8761], ["H", "2i", 0.4894, 0.9065, 0.1081], ["H", "2i", 0.4884, 0.4186, 0.178], ["H", "2i", 0.4919, 0.6987, 0.2661], ["Si", "2i", 0.2758, 1.008, 0.248], ["C", "2i", -0.0186, 0.4281, 0.7916], ["C", "2i", 0.0118, 0.2666, 0.7926], ["C", "2i", 0.0571, 0.3695, 0.5896], ["C", "2i", 0.063, 0.1215, 0.2427], ["C", "2i", 0.105, 0.5825, 0.3403], ["C", "2i", 0.0905, 0.2112, 0.5926], ["C", "2i", 0.0923, 0.2717, 0.9185], ["C", "2i", 0.1788, 0.2197, 0.7236], ["C", "2i", 0.1967, 0.5454, 0.85], ["C", "2i", 0.2709, 0.488, 0.6484], ["C", "2i", 0.3715, 0.9788, 0.1105], ["C", "2i", 0.3587, 0.4972, 0.7798], ["C", "2i", 0.392, 0.3388, 0.7826], ["C", "2i", 0.5052, 0.1057, 0.3861], ["O", "2i", 0.1884, 0.8391, 0.2624]], "relaxed_in": "r²SCAN+rVV10", "starting_structure": "a measured one from the Crystallography Open Database"}, "values": {"refractive_index_at_long_wavelengths": 1.61, "electronic_permittivity": 2.58, "refractive_index_at_589_nm": 1.62, "refractive_index_at_589_nm_by_polarisation": {"at 36° from b": 1.6, "at 38° from a": 1.6, "at 22° from c": 1.66}, "birefringence_at_long_wavelengths": 0.062, "birefringence_at_589_nm": 0.066, "abbe_number": 64, "onset_of_direct_absorption_at_1_per_μm_eV": 6.88, "onset_above_band_gap_eV": 0.4, "onset_of_direct_absorption_at_10_per_μm_eV": 7.34, "direct_absorption_at_589_nm_per_μm": 0, "efficiency_of_an_ideal_solar_cell_0.5_μm_thick_by_direct_absorption_percent": 0.0}, "ground_state": {"method": "r²SCAN+rVV10", "program": "dft", "energy_above_hull_meV_per_atom": 148, "magnetic_order": "none"}, "notes_on_the_results": {"notes": ["Every transition is moved up by 1.18 eV, which makes the least direct gap 6.77 eV, as in HSE06. The band gap in HSE06 is 6.49 eV, and without phonons nothing is absorbed between the two.", "The transition across r²SCAN+rVV10's least direct gap, at the zone-boundary point k = (−0.5, 0.5, 0.5), is forbidden or nearly so: its Kane energy 2|p|²/m is under 0.01 eV. The first transition at that point whose mean Kane energy is 1 eV or more lies 1.90 eV higher.", "Some polarisation reaches 1 per μm at 6.85 eV, and at 7.29 eV all of them do, a spread of 0.44 eV. The first polarisation lies at 39° from b and the last at 29° from b, 15° apart. In between, the strongest absorption falls back to 0.76 per μm, at 7.12 eV.", "Up to 14 eV, the mean ε₂, smoothed by 0.1 eV, has peaks of 0.55 at 7.5 eV, 2.2 at 8.9 eV and 2.6 at 9.6 eV.", "The remaining notes are on the crystal's structure and ground state.", "Its volume ends 7% smaller than in the measured structure from which it began. The calculation leaves out thermal and zero-point expansion."]}, "run_times": {"this_property": ["HSE06 single point with band energies (80 atoms, 12 k-points, bands at 6 k-points): 69 s on 32 vCPUs (Intel Xeon).", "r²SCAN+rVV10 single point with independent-particle optics (80 atoms, 36 k-points, 18-point k-mesh for the optics, 279 bands, k·p interpolation between the k-points): 54 s on 16 vCPUs (AMD EPYC).", "r²SCAN+rVV10 single point with independent-particle optics (80 atoms, 36 k-points, 1 k-point for the optics, 130 empty bands): 67 s on 16 vCPUs (Intel Xeon).", "Together these used 69 vCPU-minutes."]}}